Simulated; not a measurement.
{"property": "charge levels of a point defect", "host": "hafnon, HfSiO₄", "formula": "HfSiO4", "space_group": "I4_1/amd", "defect": "a vacancy of Hf", "symbol": "v_Hf", "method": "The defects' values and the gaps are calculated by DFT, and not measured. The main ones are the hybrid HSE06's, with PBE0's and r²SCAN's beside them where those were obtained. The program is the DFT code (and for some runs version 0.2.0), a plane-wave PAW code, at 420 eV, with one mean-value k-point in each supercell. In every functional the cell is held at r²SCAN's lattice, and the host's sites and the distances between them are r²SCAN's. At each charge r²SCAN relaxed many starts in the small cell (sites, bonds made or broken, spins and random moves), and the best of those in the main cell. HSE06 then relaxed the best few at the charges that might be stable, with further starts where a carrier might settle on one atom. PBE0, whose gap is wider, relaxed HSE06's lowest states again. Charged cells have Kumagai and Oba's correction (Phys. Rev. B 89, 195205), by our own code, with the static permittivity. Band edges are the perfect crystal's in the same functional, a hybrid's from a coarse mesh plus r²SCAN's change to a fine one, and they aren't shifted to the measured gap. As a check of the size, r²SCAN's lowest structures were relaxed again in the large cell. There is no spin–orbit coupling, dispersion term or vibrational energy. Each run's spin is collinear and fixed. Open shells with no net spin were tried only on dangling bonds in a covalent crystal, or where some moments had turned over by themselves. Holes on separate anions were mostly tried only with parallel spins, so their net spin is undecided.", "known_error": "Against 60 measured levels of pairs, most of them in Si and none a deep one in an oxide, this method's HSE06 missed by 0.09 eV on average and by at most 0.42, so close levels or spins may be in the wrong order, and 14 of the 60 came out metastable or at or beyond a band's edge. Against 18 measured binding energies HSE06 missed by 0.21 eV on average and by at most 0.74, nearly always binding too strongly. Other functionals' values weren't checked against measurements. Levels in wide-gap oxides and nitrides are probably less sure, since they move with the share of exact exchange. The large cell moved about 95% of r²SCAN's levels and bindings by 0.09 eV or less, though it tends to move a layered host's further. Searching 61 defects again, with three times the random moves, found a lower state in HSE06 for 5 of them, by 0.2 to 0.5 eV, and at 7 of 183 stable charges.", "definitions": "Each charge has the lowest sites, shape and spin that were found for it, so a level may join states on unlike sites. Levels are thermodynamic. Stable charges, structures and unlabelled values are HSE06's. A level at or just beyond an edge is of a localised state, and may lie inside the real gap, above all where HSE06's is too narrow. Another functional's values are for the same charges, from its own valence band, and may lie outside its own gap. They're left out where no such state was obtained in it, or its lowest isn't counted. A state isn't counted if a carrier has over 30% of its weight spread on the far half of the atoms, so shallow, hydrogen-like levels are missing, and such a donor or acceptor shows as charged across the gap. Nor is one in which the host breaks down at an extreme charge, by joining its anions with more holes than the parts bring or by further atoms leaving their sites, though most that have a milder charge's shape do count, as do most pairs with v_O at +2. Such states weren't searched in full. A state's energy is its cell's less the perfect cell's, with its electrons exchanged at the valence band's top and no reservoir for its atoms. Its nearest atoms are in Å from its middle. An atom's moment is the spin in its share of the cell, which can be a neighbour's dangling bond's. A small v is a vacancy.", "notes_with_values_in_HSE06_unless_they_name_another_method": ["Some of these results are doubtful; see the notes after them."], "band_gap_eV": {"HSE06": 7.24, "PBE0": 8.02, "r2SCAN": 6.0}, "stable_charges_in_HSE06": [2, 1, 0, -2, -4], "charge_transition_levels": [{"transition": "(+2/+1)", "above_valence_band_eV": {"HSE06": 0.71, "PBE0": 1.1, "r2SCAN": -0.03, "r2SCAN_in_the_large_cell": -0.04}, "below_conduction_band_in_HSE06_eV": 6.53}, {"transition": "(+1/0)", "above_valence_band_eV": {"HSE06": 0.96, "PBE0": 1.35, "r2SCAN": 0.23, "r2SCAN_in_the_large_cell": 0.21}, "below_conduction_band_in_HSE06_eV": 6.28}, {"transition": "(0/-2)", "above_valence_band_eV": {"HSE06": 1.76, "PBE0": 2.15, "r2SCAN": 0.84, "r2SCAN_in_the_large_cell": 0.84}, "below_conduction_band_in_HSE06_eV": 5.48}, {"transition": "(-2/-4)", "above_valence_band_eV": {"HSE06": 2.14, "PBE0": 2.53, "r2SCAN": 1.22, "r2SCAN_in_the_large_cell": 1.23}, "below_conduction_band_in_HSE06_eV": 5.1}], "levels_of_metastable_charges_between": [{"transition": "(0/-1)", "above_valence_band_eV": {"HSE06": 1.98, "PBE0": 2.36, "r2SCAN": 0.86, "r2SCAN_in_the_large_cell": 0.84}, "below_conduction_band_in_HSE06_eV": 5.27}, {"transition": "(-1/-2)", "above_valence_band_eV": {"HSE06": 1.55, "PBE0": 1.94, "r2SCAN": 0.82, "r2SCAN_in_the_large_cell": 0.83}, "below_conduction_band_in_HSE06_eV": 5.69}, {"transition": "(-2/-3)", "above_valence_band_eV": {"HSE06": 2.33, "PBE0": 2.72, "r2SCAN": 1.13, "r2SCAN_in_the_large_cell": 1.15}, "below_conduction_band_in_HSE06_eV": 4.91}, {"transition": "(-3/-4)", "above_valence_band_eV": {"HSE06": 1.95, "PBE0": 2.35, "r2SCAN": 1.31, "r2SCAN_in_the_large_cell": 1.32}, "below_conduction_band_in_HSE06_eV": 5.29}], "states": [{"method": "HSE06", "charge": 2, "stable_for_fermi_levels_eV": [0.0, 0.71], "net_spin_μB": 2, "structure": "An 8-fold site of Hf is empty. Of the host's other atoms, these have drawn together: O–O from 2.83 to 1.45 Å and O–O from 2.83 to 1.45 Å. Of the host's other atoms, these have drawn apart: O–Hf from 2.26 to 3.22 Å. Its largest moments, in μB, are 0.87 on O and 0.87 on O.", "energy_eV": {"HSE06": 15739.383}, "of_which_Kumagai_Oba_correction_eV": -0.15, "nearest_atoms": ["O 1.53 0.45 1.00", "O -0.45 -1.55 -1.01", "O -0.10 2.08 -0.43", "O -2.09 0.10 0.43", "O 0.59 1.06 1.91", "O -1.07 -0.60 -1.92", "O 1.40 0.08 -2.03", "O -0.08 -1.41 2.03"], "next_state_found": {"method": "HSE06", "higher_by_eV": {"HSE06": 0.76}, "net_spin_μB": 2, "structure": "An 8-fold site of Hf is empty. Of the host's other atoms, these have drawn together: O–O from 2.83 to 1.45 Å. Its largest moments, in μB, are 0.90 on O, 0.89 on O, -0.87 on O and 0.82 on O. With opposed moments it may be a broken-symmetry stand-in, in which case the true spin state and the gaps to other spins may differ."}}, {"method": "HSE06", "charge": 1, "stable_for_fermi_levels_eV": [0.71, 0.96], "net_spin_μB": 1, "structure": "An 8-fold site of Hf is empty. Of the host's other atoms, these have drawn together: O–O from 2.83 to 1.45 Å and O–O from 2.83 to 1.45 Å. Of the host's other atoms, these have drawn apart: O–Hf from 2.26 to 3.19 Å. Its largest moments, in μB, are 0.87 on O.", "energy_eV": {"HSE06": 15740.091}, "of_which_Kumagai_Oba_correction_eV": -0.203, "nearest_atoms": ["O 1.54 0.45 1.00", "O -0.40 -1.58 -1.01", "O -0.09 2.07 -0.43", "O -2.18 0.04 0.34", "O 0.59 1.06 1.91", "O -1.04 -0.65 -1.91", "O 1.41 0.08 -2.04", "O -0.03 -1.43 2.06"], "next_state_found": {"method": "HSE06", "higher_by_eV": {"HSE06": 0.21}, "net_spin_μB": 1, "structure": "An 8-fold site of Hf is empty. Of the host's other atoms, these have drawn together: O–O from 2.83 to 1.45 Å and O–O from 2.83 to 1.45 Å. Of the host's other atoms, these have drawn apart: O–Hf from 2.26 to 3.22 Å. Its largest moments, in μB, are 0.89 on O."}}, {"method": "HSE06", "charge": 0, "stable_for_fermi_levels_eV": [0.96, 1.76], "net_spin_μB": 0, "structure": "An 8-fold site of Hf is empty. Of the host's other atoms, these have drawn together: O–O from 2.83 to 1.45 Å and O–O from 2.83 to 1.45 Å. Of the host's other atoms, these have drawn apart: O–Hf from 2.26 to 3.19 Å.", "energy_eV": {"HSE06": 15741.049}, "of_which_Kumagai_Oba_correction_eV": 0, "nearest_atoms": ["O 1.56 0.40 1.00", "O -0.41 -1.59 -1.01", "O -0.03 2.18 -0.34", "O -2.19 0.03 0.35", "O 0.63 1.04 1.91", "O -1.04 -0.65 -1.91", "O 1.42 0.04 -2.06", "O -0.04 -1.44 2.06"], "next_state_found": {"method": "HSE06", "higher_by_eV": {"HSE06": 0.28}, "net_spin_μB": 0, "structure": "One O lies between the sites, with 2 O at 1.41 to 1.42 Å. An 8-fold site of Hf is empty, 1.05 Å from the O. A 3-fold site of O is empty, 1.88 Å from the O. The two empty sites are 2.12 Å apart. Of the host's other atoms, these have drawn together: Si–O from 3.30 to 1.75 Å. Of the host's other atoms, these have drawn apart: O–Hf from 2.26 to 3.16 Å."}}, {"method": "HSE06", "charge": -1, "stable_for_fermi_levels_eV": null, "net_spin_μB": 1, "structure": "An 8-fold site of Hf is empty. Of the host's other atoms, these have drawn together: O–O from 2.83 to 1.45 Å. Its largest moments, in μB, are 0.88 on O.", "energy_eV": {"HSE06": 15743.025}, "of_which_Kumagai_Oba_correction_eV": 0.451}, {"method": "HSE06", "charge": -2, "stable_for_fermi_levels_eV": [1.76, 2.14], "net_spin_μB": 0, "structure": "An 8-fold site of Hf is empty. Of the host's other atoms, these have drawn together: O–O from 2.83 to 1.45 Å.", "energy_eV": {"HSE06": 15744.574}, "of_which_Kumagai_Oba_correction_eV": 1.16, "nearest_atoms": ["O 1.53 0.40 1.03", "O -2.17 0.03 0.40", "O -0.02 2.20 -0.33", "O 0.01 -2.21 -0.37", "O 0.60 1.05 1.93", "O 1.34 0.00 -2.04", "O -1.33 0.00 -2.14", "O -0.04 -1.45 2.20", "Si 0.03 -0.01 -2.95"], "next_state_found": {"method": "HSE06", "higher_by_eV": {"HSE06": 0.57}, "net_spin_μB": 2, "structure": "An 8-fold site of Hf is empty. Its largest moments, in μB, are 0.88 on O and 0.88 on O."}}, {"method": "HSE06", "charge": -3, "stable_for_fermi_levels_eV": null, "net_spin_μB": 1, "structure": "An 8-fold site of Hf is empty. Its largest moments, in μB, are 0.88 on O.", "energy_eV": {"HSE06": 15746.907}, "of_which_Kumagai_Oba_correction_eV": 2.084}, {"method": "HSE06", "charge": -4, "stable_for_fermi_levels_eV": [2.14, 7.24], "net_spin_μB": 0, "structure": "An 8-fold site of Hf is empty.", "energy_eV": {"HSE06": 15748.858}, "of_which_Kumagai_Oba_correction_eV": 3.296, "nearest_atoms": ["O -2.19 -0.01 0.38", "O 2.19 0.00 0.38", "O 0.00 -2.19 -0.38", "O -0.01 2.19 -0.38", "O 0.00 -1.34 2.16", "O 0.00 1.34 2.16", "O -1.34 0.00 -2.16", "O 1.34 0.00 -2.16"]}, {"method": "HSE06", "charge": -6, "stable_for_fermi_levels_eV": null, "net_spin_μB": 0, "structure": "An 8-fold site of Hf is empty. Of the host's other atoms, these have drawn together: Si–Si from 3.61 to 2.31 Å. Of the host's other atoms, these have drawn apart: Si–O from 1.62 to 2.75 Å.", "energy_eV": {"HSE06": 15764.184}, "of_which_Kumagai_Oba_correction_eV": 6.272}], "search": {"charges_tried": [-6, -5, -4, -3, -2, -1, 0, 1, 2], "r2SCAN_relaxations_in_the_small_cell": 586, "r2SCAN_relaxations_in_the_main_cell": 53, "HSE06_relaxations": 67}, "host_crystal": {"lattice": "relaxed in r²SCAN", "primitive_cell_Å": ["3.2908 3.2908 2.9857", "-3.2908 -3.2908 2.9857", "3.2908 -3.2908 -2.9857"], "atoms_Å": ["Hf 0.0000 -1.6454 0.7464", "Hf 3.2908 -1.6454 2.2393", "Si 3.2908 -1.6454 -0.7464", "Si 0.0000 -1.6454 3.7321", "O 3.2908 -2.8605 -1.8219", "O 0.0000 -0.4302 4.8076", "O 1.2151 -1.6454 2.6566", "O 2.0756 -1.6454 0.3291", "O 0.0000 -3.7210 1.1637", "O 3.2908 0.4302 1.8219", "O -1.2151 -1.6454 2.6566", "O 4.5059 -1.6454 0.3291"], "static_permittivity_in_r2SCAN_xx_yy_zz": [11.6, 11.6, 11.6], "supercells": {"small": {"atoms": 96, "nearest_image_Å": 11.1}, "main": {"atoms": 180, "nearest_image_Å": 13.7, "matrix": [[3, 1, 1], [-1, 0, 2], [-2, -3, -2]], "k_point": [0.23, -0.23, 0.25]}, "large": {"atoms": 360, "nearest_image_Å": 15.9}}}, "notes_on_the_results": {"notes_with_values_in_HSE06_unless_they_name_another_method": ["v_Hf(+2) has more bonds between the host's anions than at -4, so its further holes may be held by the rearranged host as much as by the defect.", "v_Hf(+1) has more bonds between the host's anions than at -4, so its further holes may be held by the rearranged host as much as by the defect.", "v_Hf(-4) has a charge correction of 3.3 eV, so its energy is less sure."]}, "run_times": ["search of many r²SCAN relaxations, four at a time, in the small cell, 9 runs (95 atoms): 1,509 to 6,073 s each on 16 vCPUs (AMD EPYC).", "r²SCAN relaxation, in the main cell, 54 runs: 76 to 1,727 s each on 8 vCPUs (AMD EPYC, Intel Xeon).", "HSE06 band edges, in the primitive cell (12 atoms): 20 s on 32 vCPUs (AMD EPYC).", "r²SCAN band edges, in the primitive cell, 2 runs (12 atoms): 6 to 15 s each on 32 vCPUs (AMD EPYC).", "HSE06 relaxation, in the main cell, 68 runs: 7 to 535 s each on one H100.", "r²SCAN relaxation, in the large cell, 9 runs: 5 to 16 s each on one H100.", "PBE0 relaxation, in the main cell, 9 runs: 6 to 16 s each on one H100.", "PBE0 band edges, in the primitive cell (12 atoms): 15 s on 32 vCPUs (AMD EPYC)."]}